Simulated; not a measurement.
{"formula": "Ti15Si9C", "space_group": "P6_3mc", "property": "relaxed structure and formation energy", "method": {"name": "r²SCAN", "program": "dft", "known_error": "On alloys and other crystals with few anions or none in our tests, it missed measured formation enthalpies by 0.05 eV per atom and volumes by 1.5% on average. Its competing phases and elements may have used any of our builds. Put on one zero, their energies agreed within 0.13 meV per atom in nine of ten, but about one magnetic run in fifty ended in another state."}, "notes": ["A learned potential took the relaxation's first steps, and DFT finished it. No distortion of lower symmetry was looked for, except any that an order of spins or orbitals brings, so the crystal may be unstable against one.", "The hull is built from a list of measured and predicted phases of these elements, in the same method. Most of those were relaxed by a learned potential and then loosely by DFT, which in a few left the potential's cell as it was.", "In our tests the cohesive energies of 22 transition metals missed by 0.4 eV per atom on average, and a compound carries its elements' errors in proportion.", "The states at the Fermi level are averaged over about 0.1 eV.", "A label such as Ti1 counts that element's sites, in the structure's order.", "The formation energy is relative to ω-Ti (lower in r²SCAN than its usual form), diamond Si and graphite.", "Our list of phases has no other structure of this formula, so none was compared."], "values": {"formation_energy_eV_per_atom": -0.85, "energy_above_hull_meV_per_atom": 0, "cohesive_energy_eV_per_atom": 5.65, "band_gap_eV": 0.0, "states_at_fermi_level_per_eV_per_atom": 0.58, "unenhanced_sommerfeld_coefficient_mJ_per_K2_per_mol_of_atoms": 1.37, "density_g_per_cm3": 4.43, "volume_Å3_per_atom": 14.73, "magnetic_order": "none", "list_of_orders": [{"order": "spins opposed in half of the Ti4–Ti4 pairs at 2.57 Å and none at 4.18 Å (0.2 μB on Ti)", "energy_meV_per_magnetic_atom": -1.6}, {"order": "spins opposed in half of the Ti4–Ti4 pairs at 2.57 Å and 2/3 at 4.18 Å (0.2 μB on only half of the Ti)", "energy_meV_per_magnetic_atom": -1.2}, {"order": "no moments", "energy_meV_per_magnetic_atom": 0}], "dimensions_of_bonding": 3, "is_polar": true, "nearest_neighbours_Å": {"Ti–C": 2.16, "Ti–Si": 2.56, "Ti–Ti": 2.57}, "neighbours": {"Ti1": "5 Si at 2.56 to 2.82 Å and 10 Ti at 3.09 to 3.19 Å", "Ti2 and Ti3": "1 C at 2.16 to 2.17 Å, 5 Si at 2.58 to 2.86 Å and 10 Ti at 3.04 to 3.24 Å", "Ti4": "8 Ti (2 at 2.57 and 6 at 3.08 to 3.24 Å) and 6 Si (2 at 2.61 and 4 at 2.62 Å)", "Si1 and Si2": "9 Ti at 2.56 to 2.86 Å and 1 Si at 2.86 Å", "Si3": "9 Ti at 2.59 to 2.84 Å and 2 Si at 2.97 Å", "C": "6 Ti (3 at 2.16 and 3 at 2.17 Å) [CTi₆ octahedron]"}, "lowest_mixture_of_other_formulas": [{"formula": "Ti20Si12C", "space_group": "P2/m", "share_of_atoms": 0.88, "formation_energy_eV_per_atom": -0.837, "structure_is_by_analogy": true}, {"formula": "Ti5Si3C", "space_group": "P6_3/mcm", "share_of_atoms": 0.12, "formation_energy_eV_per_atom": -0.871, "structure_is_from": "the Materials Project"}], "energy_above_that_mixture_meV_per_atom": -9}, "structure": {"cell": {"a": 12.873, "c": 5.134}, "sites": [["Ti", "6c", 0.0825, 0.9175, 0], ["Ti", "6c", 0.2532, 0.7468, 0.4821], ["Ti", "6c", 0.4131, 0.5869, 0.0015], ["Ti", "12d", 0.0055, 0.3355, 0.243], ["Si", "6c", 0.1314, 0.8686, 0.5061], ["Si", "6c", 0.201, 0.799, 0.9738], ["Si", "6c", 0.4667, 0.5333, 0.4989], ["C", "2b", "1/3", "2/3", 0.2415]], "relaxed_in": "r²SCAN", "before_relaxation": {"source": "a guess, made by putting other elements into another crystal's structure, and relaxing or resizing it with learned potentials", "space_group": "P6_3mc", "cell": {"a": 12.876, "c": 5.138}, "sites": [["Ti", "6c", 0.0824, 0.9176, 0], ["Ti", "6c", 0.2532, 0.7468, 0.488], ["Ti", "6c", 0.4132, 0.5868, 0.0077], ["Ti", "12d", 0.0031, 0.3347, 0.2485], ["Si", "6c", 0.1315, 0.8685, 0.5033], ["Si", "6c", 0.2006, 0.7994, 0.986], ["Si", "6c", 0.4666, 0.5334, 0.504], ["C", "2b", "1/3", "2/3", 0.2479]]}}, "notes_on_the_results": {"notes": ["The relaxed crystal is itself among the listed phases, one built by analogy with a form of Er₁₅Si₉C.", "No state is clearly lower than this one, of those found from 35 collinear starts. The list's distances and energies, per magnetic atom, are from rougher runs with fewer k-points, on the structure relaxed from parallel spins. With the two compared states relaxed and with the full k-points, the lowest of them lies 0.6 meV per magnetic atom below this state, which is too little to count. The atoms that count as magnetic here are 2/5 of the Ti."]}, "run_times": {"relaxation_and_ground_state": ["The learned potential PET-MAD, first guess at the structure, which DFT may not use (50 atoms): 12 s on 4 vCPUs (AMD EPYC).", "r²SCAN single point, 43 runs: from 19 s (50 atoms, 63 k-points, light settings) to 31 min (100 atoms, 64 k-points, spin-polarised, light settings) on 16 vCPUs (AMD EPYC), summing to 1.8 h.", "r²SCAN relaxation (50 atoms, 72 k-points, 6 steps): 73 s on 16 vCPUs (AMD EPYC).", "r²SCAN single point with band energies (50 atoms, 72 k-points, bands at 59 k-points): 77 s on 16 vCPUs (AMD EPYC).", "Together these used 29 vCPU-hours."]}}